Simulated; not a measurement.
{"formula": "Rb3TbSb2Te6", "space_group": "C2/m", "property": "relaxed structure and formation energy", "method": {"name": "r²SCAN+rVV10", "program": "our DFT code"}, "notes": ["A learned potential took the relaxation's first steps, and DFT finished it. No distortion of lower symmetry was looked for, except any that an order of spins or orbitals brings, so the crystal may be unstable against one.", "The hull is built from a list of measured and predicted phases of these elements, in the same method. Most of those were relaxed by a learned potential and then loosely by DFT, which in a few left the potential's cell as it was.", "A label such as Rb1 counts that element's sites, in the structure's order.", "The formation energy is relative to bcc Rb, hcp Tb (taken without spin, though weak 5d moments would lower that metal by about 20 meV per atom in r²SCAN with 4f frozen), rhombohedral Sb and trigonal Te.", "Our list of phases has no other structure of this formula, so none was compared.", "Tb is calculated as trivalent, with its 4f electrons held in the core, so their moment and levels are left out. Its PAW file is pslibrary's, regenerated with an added f projector that was set by agreement with VASP.", "Holding 4f in the core leaves false steps in formation energy from one lanthanide to the next. The energy above the hull mostly cancels these steps. A frozen 4f shell overstates the lanthanides' contraction. In our r²SCAN tests against measured cells, insulators' volumes were typically 2% too large with Pr or Nd and 1 to 2% too small with Dy to Tm, against 0.5% too large with Y, La or Lu.", "The gap in r²SCAN+rVV10 is typically 20 to 30% too narrow, by our tests."], "values": {"formation_energy_eV_per_atom": -0.955, "energy_above_hull_meV_per_atom": 1, "band_gap_eV": 1.64, "gap_is_direct": false, "least_direct_gap_eV": 1.75, "density_g_per_cm3": 5.33, "volume_Å3_per_atom": 36.97, "magnetic_order_without_4f_moments": "none", "dimensions_of_bonding": 3, "is_polar": false, "nearest_neighbours_Å": {"Sb–Te": 3.09, "Tb–Te": 3.11, "Rb–Te": 3.62}, "neighbours": {"Rb1": "6 Te (2 at 3.62 and 4 at 3.63 Å) [RbTe₆ octahedron, angles 77 to 103°]", "Rb2": "6 Te (2 at 3.62 and 4 at 3.63 Å) [RbTe₆ octahedron, angles 77 to 103°]", "Tb": "6 Te at 3.11 Å [TbTe₆ octahedron, angles 87 to 93°]", "Sb": "6 Te at 3.09 Å [SbTe₆ octahedron, angles 87 to 93°]", "Te1": "2 Sb at 3.09 Å, 1 Tb at 3.11 Å and 3 Rb (1 at 3.62 and 2 at 3.63 Å)", "Te2": "2 Sb at 3.09 Å, 1 Tb at 3.11 Å and 3 Rb (1 at 3.62 and 2 at 3.63 Å)"}, "lowest_mixture_of_other_formulas": [{"formula": "RbSbTe2", "space_group": "R-3m", "share_of_atoms": 0.667, "formation_energy_eV_per_atom": -0.606, "structure_is_by_analogy": true}, {"formula": "RbTbTe2", "space_group": "P6_3/mmc", "share_of_atoms": 0.333, "formation_energy_eV_per_atom": -1.654, "structure_is_by_analogy": true}], "energy_above_that_mixture_meV_per_atom": 1}, "structure": {"cell": {"a": 7.794, "b": 13.5, "c": 8.823, "beta": 107.13}, "sites": [["Rb", "2a", 0, 0, 0], ["Rb", "4g", 0, 0.3334, 0], ["Tb", "2d", 0, 0.5, 0.5], ["Sb", "4h", 0, 0.1667, 0.5], ["Te", "4i", 0.2317, 0, 0.6998], ["Te", "8j", 0.2341, 0.3325, 0.6999]], "relaxed_in": "r²SCAN+rVV10", "before_relaxation": {"source": "a calculated one from the Alexandria database", "space_group": "C2/m", "cell": {"a": 7.897, "b": 13.678, "c": 8.937, "beta": 107.14}, "sites": [["Rb", "2a", 0, 0, 0], ["Rb", "4g", 0, 0.3329, 0], ["Tb", "2d", 0, 0.5, 0.5], ["Sb", "4h", 0, 0.1666, 0.5], ["Te", "4i", 0.2312, 0, 0.697], ["Te", "8j", 0.2329, 0.3328, 0.6968]]}}, "notes_on_the_results": {"notes": ["Through its 6 Te, Tb shares edges with 6 Sb. Through its 6 Te, Sb shares edges with 3 Tb and 3 Sb. That count leaves out Rb.", "No moments survive from a start with parallel spins.", "The band gap is indirect, from the zone-boundary point k = (0, 1, 0.5) to the zone-boundary point k = (0, 0, 0.5). The least direct gap lies at the zone-boundary point k = (0, 0, 0.5). The calculation leaves out spin–orbit coupling, which may narrow its gap. In our tests on 257 tellurides, it took 0.2 eV off the gap in the median, and up to 0.6. Here k is in the reciprocal axes of the conventional cell.", "A further run with spin–orbit coupling gave no result, since in it the electrons did not reach self-consistency."], "on_the_method": {"known_error": "On compounds with a large volume per atom in our tests, it missed measured formation enthalpies by 0.06 eV per atom and volumes by 1.7% on average. Its competing phases and elements may have used any of our builds. Put on one zero, their energies agreed within 0.13 meV per atom in nine of ten, but about one magnetic run in fifty ended in another state."}}, "run_times": {"relaxation_and_ground_state": ["The learned potential PET-OMat, first guess at the structure, which DFT may not use (12 atoms): 6 s on 4 vCPUs (AMD EPYC).", "Our DFT code, r²SCAN+rVV10 single point (12 atoms, 3×3×3 k-mesh, spin-polarised): 28 s on 4 vCPUs (Intel Xeon).", "Our DFT code, r²SCAN+rVV10 relaxation, 2 runs (12 atoms): 7 s (100 k-points, 2 steps) and 30 s (3×3×3 k-mesh, 6 steps) on 16 vCPUs.", "Our DFT code, r²SCAN+rVV10 single point with band energies, 2 runs (12 atoms, 3×3×3 k-mesh): 8 s (bands at 62 k-points) and 18 s (bands at 77 k-points) on 16 vCPUs.", "Our DFT code, r²SCAN+rVV10 single point with band energies (12 atoms, 3×3×3 k-mesh, bands at 15 k-points): 32 s on 4 vCPUs (Intel Xeon)."]}}